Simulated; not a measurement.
{"formula": "Na6CdI8", "space_group": "Fm-3m", "property": "band gap", "method": {"name": "HSE06, without phonons or spin–orbit coupling, but for the values that name the coupling", "program": "dft", "known_error": "In our tests on 31 oxides and halides of Zn, Cd, Ga, In, Ge, Sn or Sb, HSE06's gap was nearly always narrower than the measured one, by 0.55 eV on average."}, "notes": ["The change that spin–orbit coupling makes to the gap is from HSE06 made self-consistent with it."], "structure": {"cell": {"a": 12.705}, "sites": [["Na", "24d", 0, 0.25, 0.25], ["Cd", "4a", 0, 0, 0], ["I", "8c", 0.25, 0.25, 0.25], ["I", "24e", 0.2386, 0, 0]], "relaxed_in": "r²SCAN+rVV10", "starting_structure": "a calculated one, made by putting other elements into a structure from the Materials Project or the Crystallography Open Database and relaxing it with the learned potential PET-OMat"}, "values": {"band_gap_eV": 3.5, "gap_type": "direct", "valence_top_at": "Γ", "conduction_bottom_at": "Γ", "least_direct_gap_eV": 3.5, "band_gap_with_spin_orbit_eV": 3.22, "least_direct_gap_with_spin_orbit_eV": 3.22}, "ground_state": {"method": "r²SCAN+rVV10", "program": "dft", "energy_above_hull_meV_per_atom": 7, "band_gap_eV": 2.95, "band_gap_with_spin_orbit_eV": 2.68, "magnetic_order": "none"}, "run_times": {"this_property": ["HSE06 single point with band energies (15 atoms, 16 k-points, bands at 2 k-points): 14 s on 16 vCPUs (AMD EPYC).", "HSE06 single point (15 atoms, 2×2×2 k-mesh): 15 s on 16 vCPUs (Intel Xeon).", "HSE06+SOC single point (15 atoms, 2×2×2 k-mesh): 27 s on 16 vCPUs (AMD EPYC).", "Together these used 15 vCPU-minutes."]}}